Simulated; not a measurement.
{"material": "I4/mcm W₅Si₃(101) on R-3c GaF₃(01-12)", "family": "metals on semiconductors and insulators", "design": {"substrate": "GaF3", "film": "W5Si3", "fit": 1}, "method": "One abrupt interface between two stoichiometric slabs in vacuum, at 0 K, with the film strained to the substrate. Indices are on the axes of each space group's standard setting. Each crystal was relaxed beforehand in r²SCAN+rVV10 in VASP. The learned potential PET-MAD ranked its faces and endings, and with D3 chose the arrangement, and but for magnetic metals and some other magnets set the film's thinning and inner displacements and each slab's far face, which DFT holds as they are. r²SCAN+rVV10 in our DFT code (PAW, 480 eV, dipole correction) relaxed up to 6 Å on each side of the interface, and the same atoms of each slab alone, for up to three pairs of endings. The values are those of the pair with the highest work of separation less the cost of its two cuts, which is the potential's less what the bare slabs gain in DFT. Band edges are those of the unstrained bulk crystals in HSE06, plus any spin–orbit shift from r²SCAN in VASP, lined up by the atoms' potentials in each slab's middle, and followed to the interface along any field there.", "check_against_measurements": {"summary": "The barriers were compared with published measurements on 249 pairs, whatever face was measured and with a pair's two barriers related by its measured gap, and were 0.45 eV off for electrons and 0.53 for holes (root mean square), with the largest misses on wide gaps. Their differences between two substrates under one metal beat predicting none, though for electrons only narrowly without the gaps of over 5 eV, but those between two metals on one substrate didn't: they were 0.44 eV off against 0.38, though 70% of those measured at 0.2 eV or more had the right sign. The works were compared with those of 62 pairs, mostly from liquid drops on ceramics or glass and then raised by 28% (the median by which the solid metals' calculated surface energies exceed their liquids' measured surface tensions), and were 0.76 J/m² too high on average, most of all on nitrides, SiC and diamond, and their differences were worse than predicting none (1.04 against 0.54 J/m²). The dipole is unchecked. Where two metals' barriers were calculated to differ by 0.65 eV or more, the measured difference was typically a third of that, so a ranking of metals is the calculation's, and may not hold in real contacts. The 25 electron barriers that were calculated at 0.6 eV or less, with 1.5 eV or more for holes, were 0.5 eV too low on average. About a fifth of the library was added after this comparison: most of its magnets, ordered alloys and semimetals, every crystal of over 24 atoms, and those with Pr, Nd or a noble gas. Eleven electron barriers with those metals, seven of them Cr's, were then 0.77 eV off, or 0.43 without Cr on BN, which was 2.2 eV too low. Three more were stopped unfinished.", "properties": {"electron barrier": {"bar": "missed, with an error in a change of substrate of 0.63 eV, against a bar of 0.40 and 1.31 for predicting no change", "least_change_taken_as_resolved": "0.65 eV"}, "hole barrier": {"bar": "missed, with an error in a change of substrate of 0.80 eV, against a bar of 0.40 and 1.71 for predicting no change", "least_change_taken_as_resolved": "0.8 eV"}}, "failed": {"a barrier's change between two metals on one substrate": "an error of 0.44 eV, against a bar of 0.40 and 0.38 for predicting no change", "work of separation": "an error in a change of 1.04 J/m², against a bar of 0.45 and 0.54 for predicting no change"}}, "known_limit": "Against measurements of liquid metals on crystals with a gap, this method's works of separation did worse than predicting no change. They are those of ideal, clean faces, and can be many times the measured ones, above all on diamond, SiC and nitrides. Our DFT code often warns that a k-mesh, which is shifted off Γ, lacks the crystal's symmetry. For 107 bulk crystals with that warning, the HSE06 gaps were within 0.1 eV of VASP's. Its effect on the slabs is untested.", "warnings": ["Nothing tests how far the two crystals would react in time, or whether this interface could be grown. Other faces, endings or oxygen contents can give very different values."], "caution": "Some of these results are doubtful; see the notes after them.", "substrate": {"formula": "GaF3", "space_group": "R-3c", "lattice_lengths_A": [4.829, 4.829, 13.186], "face": "(01-12)", "cells_in_the_ending": 1, "outer_planes_before_relaxing": "F, F₂ at 1.3 Å, Ga₂ at 1.8 Å, F₂ at 2.2 Å (the cut goes through a plane of F₂, and leaves it partly filled, with F)", "on_the_relaxed_bare_face": "each element's outermost atom lies at a depth of 0.0 Å for F and 1.6 Å for Ga", "hse06_gap_eV": 7.76, "r2scan_rvv10_gap_without_spin_orbit_coupling_eV": 6.19, "spin_orbit_coupling_included": true, "bare_ionisation_energy_eV": 13.29, "bare_electron_affinity_eV": 5.53}, "film": {"formula": "W5Si3", "space_group": "I4/mcm", "lattice_lengths_A": [9.595, 9.595, 4.925], "face": "(101)", "cells_in_the_ending": 1, "outer_planes_before_relaxing": "W, W at 0.7 Å, WSi at 1.2 Å, W₂Si at 1.5 Å", "on_the_relaxed_bare_face": "each element's outermost atom lies at a depth of 0.0 Å for W and 0.5 Å for Si", "note": "The lattice lengths are the unstrained crystal's, and the bare levels the strained film's.", "bare_work_function_eV": 4.39}, "fit": "1 cell of W₅Si₃(101) on 2 of GaF₃(01-12), with [11-1] along [20-2-1], in 50.3 Å² and 144 atoms; the film is strained by +0.7% and −3.5% in the plane and +1.6% along its normal", "values": {"electron_barrier_eV": 1.76, "hole_barrier_eV": 6.0, "work_of_separation_J_per_m2": 1.54, "shortest_distance_across_A": 2.08, "interface_dipole_eV": -2.9}, "standard_errors": {}, "definitions": {"electron_barrier_eV": "The substrate's conduction edge less the Fermi level.", "hole_barrier_eV": "The Fermi level less the substrate's valence edge.", "work_of_separation_J_per_m2": "The energy to part the interface into two relaxed slabs, with the film still strained.", "shortest_distance_across_A": "The shortest distance between an atom of the substrate and one of the film.", "interface_dipole_eV": "How far joining raises the film's levels against the substrate's, from where a common vacuum level puts them."}, "search": ["the learned potential PET-MAD, with D3's dispersion, relaxed 96 placings of 3 pairs of endings, and has a work of separation of 1.56 J/m² for this one", "GaF₃ ends, before relaxing and in one cell of its face, in F, F₂ at 1.3 Å, Ga₂ at 1.8 Å, F₂ at 2.2 Å (the cut goes through a plane of F₂, and leaves it partly filled, with F)", "W₅Si₃ ends, before relaxing and in one cell of its face, in W, W at 0.7 Å, WSi at 1.2 Å, W₂Si at 1.5 Å"], "other_endings": ["in the same DFT with W₅Si₃ ending in W, WSi at 0.5 Å, W₂Si at 0.8 Å, Si at 1.1 Å, which ranks 0.16 J/m² behind: electron barrier 1.17 eV, hole barrier 6.59 eV, dipole −1.92 eV and work of separation 1.14 J/m², with a bare work function of 4.78 eV for W₅Si₃ and W–F nearest across (its joined cell's furthest atom, of Ga, moved 0.39 Å)", "in the same DFT with W₅Si₃ ending in WSi, W₂Si at 0.4 Å, Si at 0.7 Å, W at 1.1 Å, which ranks 0.40 J/m² behind: electron barrier 2.28 eV, hole barrier 5.48 eV, dipole −3.09 eV and work of separation 1.11 J/m², with a bare work function of 4.72 eV for W₅Si₃ and W–F nearest across (its joined cell's furthest atom, of Ga, moved 0.93 Å)"], "bonding": "shortest distance across 2.08 Å (W–F, the film's atom first); contacts within 1.17 times their covalent radii and 0.7 Å of both atoms' shortest: W–F 9.9 per nm² at 2.08–2.22 Å, W–Ga 6.0 per nm² at 2.67–3.29 Å", "structure": {"cell_A": [[4.829, 5.205, 0.0], [-4.829, 5.205, 0.0], [0.0, 0.0, 48.0]], "symbols": "F F F Ga Ga F F F F F F Ga Ga F F F F F F Ga Ga F F F F F F Ga Ga F F F F F F Ga Ga F F F F F F Ga Ga F F F F F F Ga Ga F F F F F F Ga Ga F F F F F F Ga Ga F F F F F F Ga Ga F F F F F F Ga Ga F F F F F F Ga Ga F F F Si W W Si W Si W W Si W W Si W Si W W Si W W Si W Si W W Si W W Si W Si W W Si W W Si W Si W W Si W W Si W Si W W", "substrate_atoms": 96, "positions_from_the_learned_potential_A": [[1.8, 4.51, 6.9], [-0.79, 5.44, 8.18], [-1.34, 7.99, 8.12], [2.46, 4.38, 8.51], [-0.0, 1.75, 8.85], [0.97, 3.29, 9.13], [-3.27, 6.01, 9.11], [-0.72, 6.81, 10.53], [3.03, 4.22, 10.37], [1.52, 2.46, 11.74], [0.89, 5.07, 11.73], [0.01, 1.45, 12.26], [2.43, 4.06, 12.18], [-1.54, 5.66, 12.7], [-0.88, 8.26, 12.7], [1.76, 3.87, 13.98], [0.66, 1.27, 13.98], [3.95, 4.69, 15.27], [-1.54, 7.29, 15.27], [2.41, 3.69, 15.75], [0.0, 1.09, 15.75], [0.88, 2.69, 16.23], [-3.29, 5.3, 16.23], [-0.66, 6.11, 17.51], [3.07, 3.51, 17.51], [1.54, 1.72, 18.8], [0.88, 4.32, 18.8], [-0.0, 0.72, 19.28], [2.41, 3.33, 19.28], [3.29, 4.93, 19.76], [-0.88, 7.54, 19.76], [1.76, 3.15, 21.05], [-4.17, 5.75, 21.05], [-0.88, 9.17, 22.33], [-1.54, 6.56, 22.33], [2.42, 2.96, 22.81], [0.0, 0.36, 22.75], [0.88, 1.95, 23.28], [1.51, 4.56, 23.29], [-0.74, 5.47, 24.47], [-1.85, 8.05, 24.69], [-3.17, 6.05, 25.57], [0.69, 3.46, 25.61], [-4.64, 5.06, 26.1], [2.07, 2.49, 26.38], [3.57, 4.27, 27.0], [-0.52, 6.84, 26.78], [0.75, 4.83, 27.81], [-3.03, 4.51, 6.9], [4.04, 5.44, 8.18], [-1.34, 2.79, 8.12], [-2.37, 4.38, 8.51], [-0.0, 6.96, 8.85], [0.97, 8.49, 9.13], [1.56, 6.01, 9.11], [-0.72, 1.61, 10.53], [-1.8, 4.22, 10.37], [1.52, 7.67, 11.74], [-3.94, 5.07, 11.73], [0.01, 6.66, 12.26], [-2.4, 4.06, 12.18], [3.29, 5.66, 12.7], [-0.88, 3.06, 12.7], [-3.07, 3.87, 13.98], [0.66, 6.47, 13.98], [-0.88, 4.69, 15.27], [-1.54, 2.08, 15.27], [-2.41, 3.69, 15.75], [0.0, 6.29, 15.75], [0.88, 7.9, 16.23], [1.54, 5.3, 16.23], [-0.66, 0.91, 17.51], [-1.76, 3.51, 17.51], [1.54, 6.93, 18.8], [-3.95, 4.32, 18.8], [-0.0, 5.93, 19.28], [-2.41, 3.33, 19.28], [-1.54, 4.93, 19.76], [-0.88, 2.33, 19.76], [1.76, 8.35, 21.05], [0.66, 5.75, 21.05], [-0.88, 3.96, 22.33], [3.29, 6.56, 22.33], [-2.4, 2.96, 22.82], [0.01, 5.57, 22.74], [0.89, 7.16, 23.29], [-3.32, 4.55, 23.31], [4.13, 5.39, 24.54], [-1.77, 2.71, 24.66], [1.69, 6.0, 25.75], [0.89, 8.61, 25.69], [0.05, 5.15, 26.07], [2.4, 7.73, 26.48], [-1.5, 4.31, 26.71], [-0.4, 1.48, 27.0], [-3.81, 4.85, 27.8], [-0.52, 9.65, 41.1], [1.89, 5.06, 40.65], [1.2, 7.86, 40.75], [1.08, 2.67, 40.87], [-3.08, 5.39, 40.41], [-0.55, 5.81, 40.44], [-0.97, 1.42, 39.89], [-1.53, 7.93, 39.42], [-2.04, 3.5, 38.95], [0.42, 3.98, 38.62], [1.08, 6.82, 38.55], [1.17, 1.63, 38.51], [0.39, 9.62, 38.39], [2.77, 4.84, 38.17], [-1.52, 5.63, 37.77], [-1.01, 1.67, 37.12], [-0.48, 7.65, 36.68], [1.89, 2.91, 36.44], [1.17, 5.74, 36.32], [-3.68, 5.73, 36.32], [-2.94, 3.34, 36.23], [-0.46, 3.81, 35.96], [3.84, 4.58, 35.54], [-1.53, 5.81, 34.9], [2.77, 6.58, 34.48], [0.41, 1.84, 34.23], [1.15, 4.65, 34.11], [-3.67, 4.65, 34.11], [0.42, 7.48, 33.99], [-2.05, 7.94, 33.75], [-1.52, 3.51, 33.35], [3.82, 4.76, 32.65], [-0.47, 5.52, 32.31], [-2.95, 6.01, 32.03], [1.14, 3.55, 31.87], [1.17, 8.8, 31.9], [1.88, 6.43, 31.79], [-0.45, 1.59, 31.39], [-0.98, 7.65, 31.16], [-1.5, 3.63, 30.48], [2.82, 4.6, 30.11], [-4.35, 4.89, 29.88], [1.25, 2.56, 29.57], [1.23, 7.77, 29.39], [0.43, 5.43, 29.75], [-2.02, 5.83, 29.5], [-1.41, 1.58, 28.91], [-1.18, 7.89, 28.48]], "relaxed_positions_A": [[1.8, 4.51, 6.9], [-0.79, 5.44, 8.18], [-1.34, 7.99, 8.12], [2.46, 4.38, 8.51], [-0.0, 1.75, 8.85], [0.97, 3.29, 9.13], [-3.27, 6.01, 9.11], [-0.72, 6.81, 10.53], [3.03, 4.22, 10.37], [1.52, 2.46, 11.74], [0.89, 5.07, 11.73], [0.01, 1.45, 12.26], [2.43, 4.06, 12.18], [-1.54, 5.66, 12.7], [-0.88, 8.26, 12.7], [1.76, 3.87, 13.98], [0.66, 1.27, 13.98], [3.95, 4.69, 15.27], [-1.54, 7.29, 15.27], [2.41, 3.69, 15.75], [0.0, 1.09, 15.75], [0.88, 2.69, 16.23], [-3.29, 5.3, 16.23], [-0.66, 6.11, 17.51], [3.07, 3.51, 17.51], [1.54, 1.72, 18.8], [0.88, 4.32, 18.8], [0.0, 0.72, 19.28], [2.41, 3.33, 19.28], [3.29, 4.93, 19.76], [-0.88, 7.54, 19.76], [1.76, 3.15, 21.05], [-4.17, 5.75, 21.05], [-0.88, 9.17, 22.33], [-1.54, 6.56, 22.33], [2.42, 2.96, 22.84], [-0.0, 0.36, 22.78], [0.88, 1.96, 23.26], [1.52, 4.57, 23.26], [-0.73, 5.47, 24.47], [-1.87, 8.06, 24.67], [-3.17, 6.07, 25.58], [0.68, 3.47, 25.6], [-4.63, 5.07, 26.13], [2.06, 2.52, 26.41], [3.57, 4.25, 26.99], [-0.53, 6.85, 26.78], [0.79, 4.85, 27.81], [-3.03, 4.51, 6.9], [4.04, 5.44, 8.18], [-1.34, 2.79, 8.12], [-2.37, 4.38, 8.51], [-0.0, 6.96, 8.85], [0.97, 8.49, 9.13], [1.56, 6.01, 9.11], [-0.72, 1.61, 10.53], [-1.8, 4.22, 10.37], [1.52, 7.67, 11.74], [-3.94, 5.07, 11.73], [0.01, 6.66, 12.26], [-2.4, 4.06, 12.18], [3.29, 5.66, 12.7], [-0.88, 3.06, 12.7], [-3.07, 3.87, 13.98], [0.66, 6.47, 13.98], [-0.88, 4.69, 15.27], [-1.54, 2.08, 15.27], [-2.41, 3.69, 15.75], [0.0, 6.29, 15.75], [0.88, 7.9, 16.23], [1.54, 5.3, 16.23], [-0.66, 0.91, 17.51], [-1.76, 3.51, 17.51], [1.54, 6.93, 18.8], [-3.95, 4.32, 18.8], [0.0, 5.93, 19.28], [-2.41, 3.33, 19.28], [-1.54, 4.93, 19.76], [-0.88, 2.33, 19.76], [1.76, 8.35, 21.05], [0.66, 5.75, 21.05], [-0.88, 3.96, 22.33], [3.29, 6.56, 22.33], [-2.4, 2.96, 22.85], [0.01, 5.57, 22.76], [0.88, 7.17, 23.26], [-3.31, 4.56, 23.28], [4.15, 5.4, 24.55], [-1.77, 2.73, 24.64], [1.65, 6.01, 25.69], [0.88, 8.64, 25.64], [0.04, 5.16, 26.11], [2.34, 7.73, 26.49], [-1.5, 4.31, 26.74], [-0.38, 1.48, 27.03], [-3.81, 4.79, 27.8], [-0.51, 9.63, 41.15], [1.9, 5.04, 40.7], [1.21, 7.84, 40.8], [1.09, 2.65, 40.93], [-3.08, 5.37, 40.46], [-0.54, 5.8, 40.49], [-0.96, 1.41, 39.94], [-1.52, 7.91, 39.47], [-2.03, 3.48, 39.01], [0.43, 3.96, 38.67], [1.09, 6.8, 38.6], [1.18, 1.61, 38.57], [0.4, 9.6, 38.44], [2.78, 4.82, 38.22], [-1.52, 5.61, 37.82], [-1.0, 1.65, 37.18], [-0.48, 7.63, 36.74], [1.9, 2.9, 36.5], [1.17, 5.72, 36.38], [-3.67, 5.71, 36.37], [-2.93, 3.32, 36.29], [-0.46, 3.79, 36.01], [3.84, 4.56, 35.6], [-1.52, 5.79, 34.95], [2.78, 6.57, 34.53], [0.42, 1.82, 34.28], [1.16, 4.64, 34.16], [-3.67, 4.64, 34.16], [0.42, 7.47, 34.05], [-2.04, 7.93, 33.79], [-1.51, 3.5, 33.43], [3.82, 4.74, 32.68], [-0.46, 5.49, 32.35], [-2.94, 5.98, 32.1], [1.15, 3.54, 31.88], [1.18, 8.78, 31.91], [1.89, 6.42, 31.85], [-0.45, 1.57, 31.42], [-1.0, 7.62, 31.24], [-1.48, 3.62, 30.51], [2.83, 4.58, 30.08], [-4.34, 4.89, 29.89], [1.25, 2.49, 29.6], [1.2, 7.73, 29.52], [0.44, 5.37, 29.79], [-2.01, 5.79, 29.53], [-1.44, 1.6, 28.9], [-1.15, 7.87, 28.53]], "largest_force_eV_per_A": 0.045}, "notes_on_the_results": {"warnings": ["GaF₃'s bare levels, and so the dipole, are those of its partly filled plane, and may be far from a real surface's. So may the line-up, where the crystals hardly bond.", "The calculated cell of GaF₃ differs in shape from its measured one by over 5%, so the fit and the strains may not be the real crystal's."]}, "run_times": ["structure search with the learned potential PET-MAD and D3 (144 atoms): 723 s on 16 vCPUs (AMD EPYC).", "r²SCAN+rVV10 potentials and edges of a bulk crystal in our DFT code (8 atoms): 7 s on 16 vCPUs (AMD EPYC).", "HSE06 band edges of a bulk crystal in our DFT code (8 atoms): 15 s on 16 vCPUs (Intel Xeon).", "r²SCAN+rVV10 relaxation of a slab in our DFT code, 7 runs (48 to 144 atoms): 54 to 731 s each on 16 vCPUs (AMD EPYC, Intel Xeon).", "r²SCAN+rVV10 single point of a slab in our DFT code, 3 runs (144 atoms): 172 to 221 s each on 60 vCPUs (AMD EPYC, Intel Xeon).", "r²SCAN+rVV10 single point of a slab in our DFT code, 4 runs (48 to 96 atoms): 62 to 507 s each on 16 vCPUs (AMD EPYC, Intel Xeon)."]}